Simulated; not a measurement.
{"formula": "Fr2Pu3O8(TeO3)2", "space_group": "P-1", "property": "relaxed structure and formation energy", "method": {"name": "r²SCAN+U (U = 1 eV on Pu)", "program": "dft", "known_error": "On 18 oxides and halides of Np and Pu in our tests, each left out of the fit of its elements' energies, it missed measured formation enthalpies by 0.04 eV per atom on average, but, partly against estimated enthalpies, it put some halides 0.05 to 0.27 too low."}, "notes": ["DFT took every step of the relaxation. No distortion of lower symmetry was looked for, except any that an order of spins or orbitals brings, so the crystal may be unstable against one.", "The values with spin–orbit coupling rest on a further run, with no atom moved and the spins started along c. All the others leave it out.", "The hull is built from a list of measured and predicted phases of these elements, in the same method. Most of those were relaxed by a learned potential and then loosely by DFT, which in a few left the potential's cell as it was.", "The energies of the metals with a U, and of O₂, F₂ and Cl₂, each have a shift that is fitted to measured formation enthalpies.", "The density takes Pu's mass number as 244.", "A label such as Pu1 counts that element's sites, in the structure's order.", "Our list of phases has no other structure of this formula, so none was compared.", "Nearly all the compounds of Fr from which the hull is built are copies of like elements' compounds, so a missing competing phase is likelier than usual.", "The moments on plutonium are the spins alone, without the orbital moment, which opposes the spin and is usually as large or larger. The real moments on plutonium, and their order, may be quite different, or they may vanish.", "Francium and plutonium have no stable isotopes, so this crystal is radioactive.", "The formation energy isn't corrected for spin–orbit coupling.", "In our tests on NpO₂ and PuO₂, the gap in r²SCAN+U was 0.9 to 1.4 eV too narrow (against the measured gaps in McCleskey et al., J. Appl. Phys. 113, 013515, 2013).", "With spin–orbit coupling a gap in r²SCAN+U is usually too narrow, so it needn't be nearer the real one than the gap without.", "r²SCAN+U can choose the wrong magnetic order, or give one to a crystal that really has none."], "caution": "Some of these results are doubtful; see the notes after them.", "structure": {"cell": {"a": 6.944, "b": 7.773, "c": 8.726, "alpha": 111.08, "beta": 99.03, "gamma": 99.74}, "sites": [["Fr", "2i", 0.2945, 0.6569, 0.2045], ["Pu", "1a", 0, 0, 0], ["Pu", "2i", 0.4003, 0.8132, 0.7818], ["Te", "2i", 0.1361, 0.3144, 0.4553], ["O", "2i", 0.0273, 0.7472, 0.7603], ["O", "2i", 0.0508, 0.1659, 0.9058], ["O", "2i", 0.2099, 0.5766, 0.5121], ["O", "2i", 0.3178, 0.9844, 0.0295], ["O", "2i", 0.3539, 0.2444, 0.3733], ["O", "2i", 0.363, -0.0147, 0.6998], ["O", "2i", 0.4256, 0.63, 0.8547]], "relaxed_in": "r²SCAN+U (U = 1 eV on Pu)", "before_relaxation": {"source": "a guess, made by putting other elements into another crystal's structure, with its cell estimated from like compounds, by learned potentials and a fit to DFT's volumes", "space_group": "P-1", "cell": {"a": 6.957, "b": 7.829, "c": 8.78, "alpha": 111.82, "beta": 99.32, "gamma": 98.13}, "sites": [["Fr", "2i", 0.2967, 0.6383, 0.1931], ["Pu", "1a", 0, 0, 0], ["Pu", "2i", 0.3954, 0.8218, 0.7739], ["Te", "2i", 0.1478, 0.3239, 0.4684], ["O", "2i", 0.0295, 0.7725, 0.7476], ["O", "2i", 0.0391, 0.1867, 0.9248], ["O", "2i", 0.1982, 0.5797, 0.4999], ["O", "2i", 0.3129, 0.9953, 0.0285], ["O", "2i", 0.3661, 0.2575, 0.3789], ["O", "2i", 0.3726, 0.0032, 0.6963], ["O", "2i", 0.4066, 0.6294, 0.8416]]}}, "values": {"formation_energy_eV_per_atom": -2.224, "energy_above_hull_meV_per_atom": 66, "band_gap_eV": 1.61, "gap_is_direct": true, "least_direct_gap_eV": 1.61, "density_g_per_cm3": 6.54, "volume_Å3_per_atom": 20.04, "magnetic_order": "ferromagnetic", "kind_of_order_is_decided_in_this_method": false, "net_moment_μB_per_formula_unit": 6.0, "band_gap_with_spin_orbit_eV": 1.49, "dimensions_of_bonding": 3, "is_polar": false, "nearest_neighbours_Å": {"Pu–O": 1.77, "Te–O": 1.85, "Fr–O": 3.08}, "neighbours": {"Fr": "9 O at 3.08 to 3.83 Å [2 more O at 4.03 to 4.05 Å]", "Pu1": "6 O (2 at 1.78, 2 at 2.21 and 2 at 2.36 Å, the nearest two 180° apart)", "Pu2": "7 O (2 at 1.77 to 1.78 and 5 at 2.26 to 2.52 Å, the nearest two 177° apart) [distorted PuO₇ pentagonal bipyramid]", "Te": "3 O (1 at 1.85, 1 at 1.87 and 1 at 1.89 Å) [TeO₃ trigonal pyramid]", "O1": "1 Te at 1.89 Å, 2 Pu at 2.36 and 2.52 Å and 1 Fr at 3.67 Å", "O2": "1 Pu at 1.78 Å and 2 Fr at 3.15 and 3.67 Å", "O3": "1 Te at 1.87 Å, 1 Pu at 2.40 Å and 1 Fr at 3.08 Å", "O4": "3 Pu (1 at 2.21, 1 at 2.26 and 1 at 2.31 Å) and 1 Fr at 3.40 Å", "O5": "1 Te at 1.85 Å, 1 Pu at 2.34 Å and 1 Fr at 3.83 Å", "O6": "1 Pu at 1.77 Å and 1 Fr at 3.09 Å", "O7": "1 Pu at 1.78 Å and 2 Fr at 3.16 and 3.27 Å"}, "shortest_distances_of_other_pairs_Å": {"Pu–Pu": 3.73, "Fr–Te": 4.13}, "lowest_mixture_of_other_formulas": [{"formula": "PuO2", "space_group": "Fm-3m", "share_of_atoms": 0.429, "formation_energy_eV_per_atom": -3.613, "structure_is_from": "the Materials Project"}, {"formula": "FrTe2O6", "space_group": "R-3m", "share_of_atoms": 0.343, "formation_energy_eV_per_atom": -1.369, "structure_is_by_analogy": true}, {"formula": "Fr2TeO4", "space_group": "Pnma", "share_of_atoms": 0.133, "formation_energy_eV_per_atom": -1.569, "structure_is_by_analogy": true}, {"formula": "Fr(O2)2", "space_group": "Cmce", "share_of_atoms": 0.095, "formation_energy_eV_per_atom": -0.67, "structure_is_by_analogy": true}], "energy_above_that_mixture_meV_per_atom": 66}, "notes_on_the_results": {"notes": ["Through its 6 O, Pu1 shares edges with 2 Pu, and corners with 2 Pu (Pu–O–Pu 131°) and 2 Te. Through its 7 O, Pu2 shares edges with 2 Pu, and corners with 1 Pu and 3 Te. Through its 3 O, Te shares corners with 4 Pu. That count leaves out Fr.", "The formation energy is relative to bcc Fr (a calculated form, as the solid has never been made), Pu's fitted energy, trigonal Te and O₂'s fitted energy.", "The magnetic order is undecided, since the lowest states are too close to rank with confidence.", "Occupations of the f shells' natural orbitals, out of 1 for each spin, with U = 1 eV on Pu: Pu1, majority 0.99, 0.98, 0.66, 0.36, 0.32, 0.16, 0.11 and minority 0.58, 0.26, 0.23, 0.13, 0.08, 0.05, 0.01; Pu2, majority 0.99, 0.98, 0.67, 0.34 × 2, 0.12, 0.11 and minority 0.59, 0.25, 0.24, 0.11, 0.08, 0.04, 0.02. These 5f orbitals are found without spin–orbit coupling, which would mix them, so the real states are combinations of them.", "The electrons with a U may settle in several states, and this is the lowest that a search found in this cell.", "The band gap is direct, at Γ. Both edges of the gap belong to the majority spin. The conduction bands are as low at a point near k = (0.22, 0.11, −0.47), to within 0.01 eV. Here k is in the reciprocal axes of the conventional cell."]}, "run_times": {"relaxation_and_ground_state": ["r²SCAN+U single point, 28 runs (spin-polarised): from 16 s (21 atoms, 18 k-points, light settings) to 7.9 min (42 atoms, 48 k-points) on 16 vCPUs, summing to 44 min.", "r²SCAN+U single point, 4 runs (21 atoms, light settings): from 35 s (18 k-points) to 73 s (16 k-points, spin-polarised) on 4 vCPUs (Intel Xeon), summing to 3.5 min.", "r²SCAN+U search for the lowest filling of the orbitals, 2 runs (21 atoms, 8 k-points, spin-polarised, light settings): 74 s to 4.2 min each on 4 vCPUs (Intel Xeon).", "r²SCAN+U relaxation (21 atoms, 36 k-points, spin-polarised, 16 steps): 12 min on 16 vCPUs (Intel Xeon).", "r²SCAN+U single point with band energies, 3 runs (21 atoms, spin-polarised): from 52 s (18 k-points, bands at 20 k-points) to 3.8 min (96 k-points, bands at 76 k-points) on 16 vCPUs (Intel Xeon), summing to 7.7 min.", "r²SCAN+U+SOC single point with band energies, 2 runs (21 atoms, 18 k-points): 8.2 min (bands at 20 k-points) and 68 min (with a search for the band edges over many further k-points) on 16 vCPUs (Intel Xeon).", "Together these used 38 vCPU-hours."]}}